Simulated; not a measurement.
{"formula": "CeZnGa", "space_group": "P6_3/mmc", "property": "a calculation that gave no result", "of": {"calculation": "magnetocrystalline anisotropy", "settings": {"functional": "r2SCAN", "self-consistent": false}}, "method": {"name": "magnetocrystalline anisotropy, for the crystal as relaxed in r²SCAN", "program": "dft"}, "notes": ["The remaining notes are on the crystal's structure and ground state.", "A real form can lie above another if it is made at high pressure or temperature. DFT can also misrank two forms, as r²SCAN puts rutile above anatase, and hcp Co above bcc.", "r²SCAN leaves the 4f electron of trivalent Ce at the Fermi level, which can make an insulator a metal. A partly filled 4f shell has several states in r²SCAN, and a calculation can end in one that is up to 0.1 eV per atom above the lowest.", "r²SCAN can give a metal moments that are too large, or that the real one lacks, and can choose the wrong order."], "caution": "The crystal's structure or ground state is in some doubt; see the notes after the results.", "structure": {"cell": {"a": 4.476, "c": 7.66}, "sites": [["Ce", "2a", 0, 0, 0], ["Zn", "2c", "1/3", "2/3", 0.25], ["Ga", "2d", "1/3", "2/3", 0.75]], "relaxed_in": "r²SCAN", "starting_structure": "a calculated one from the Materials Project"}, "ground_state": {"method": "r²SCAN", "program": "dft", "energy_above_hull_meV_per_atom": 18, "magnetic_order": "antiferromagnetic"}, "notes_on_the_results": {"notes": ["The anisotropy is not settled, since the spins' response to spin–orbit coupling could not be solved.", "The remaining notes are on the crystal's structure and ground state.", "The crystal lies 18 meV per atom above another structure of this formula, one built by analogy with a form of ErZnGa, in space group P6_3mc."]}, "run_times": {"this_calculation": ["r²SCAN single point with force-theorem magnetic anisotropy, stopped by an error (12 atoms, 225 k-points, spin-polarised): 83 s on 16 vCPUs (AMD EPYC)."]}}